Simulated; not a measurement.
{"film": "amorphous Ga₂O₃", "defect": "an oxygen vacancy", "method": "Plane-wave PAW DFT in VASP 6.6.1, with the potentials In_d, Ga_d_GW, Zn, O and H, at 450 eV, in a periodic amorphous cell of about 72 metal atoms, made self-consistent at the one k-point (¼, ¼, ¼). Each run begins with a rough one in PBEsol, which in a charged cell gives a BRMIX warning, as it starts from neutral atoms. Every run is a single point at a structure that r²SCAN relaxed in our DFT code, in a cell that a learned potential had quenched. A defect's structure is a minimum from a search about one site. It needn't be the lowest there, nor its charge the stable one. The cell has one defect for about 100 O, and a uniform background cancels any charge. Its O are matched to the perfect film's by the least movement, which also names any vacant site, and a distance from the defect is from the nearest of that site and its H. The O K edge is the absorption of X-rays by one O's 1s electron, in the dipole approximation, as the mean of three polarisations. The cell is made self-consistent, without spin, with a whole 1s electron or half of one taken from that O and from the cell, in the meta-GGA r²SCAN or LAK. With that density held, the empty levels are found at four special k-points. A line's energy is its level, plus the cost in total energy of the whole hole in the same functional, plus one constant for each method, which puts crystalline ZnO's highest peak at 537.6 eV, the median of seven published spectra, which span 1.1 eV. Lines are Gaussians, 1 eV wide at half height, and there are no vibrations or excitations of a second electron. Everything is for 528 to 548 eV. The edge is where the cross-section first reaches 0.25 Mb, the mean energy is weighted by it, and a peak is a maximum that stands out by 3% of the highest. An initial-state shift is the depth of r²SCAN's 1s level with no hole, less the mean in the perfect cell. For that, the levels of the half of the atoms that lie furthest from the defect are aligned with the perfect cell's. The O is the hydroxyl's, or at a vacancy the one within 4 Å whose level the vacancy changes most, up or down. It's compared with the O at the same site of the perfect film. A film's spectrum would be the mean over all its O. In, Ga and Zn count as bonded to O within 2.65, 2.35 and 2.5 Å, and to H within 2.45, 2.2 and 2.25, and H to O within 1.3.", "film's_making": "The film is modelled by 8 cubic, periodic and stoichiometric cells of 180 atoms, with no surface and no hydrogen of their own. A learned potential cooled each from a melt, at 10 K/ps from 1,900 to 700 K, at no pressure. r²SCAN relaxed the cells to zero pressure, though a cube keeps a shear stress of about 1 GPa, and aged them: it put a vacancy (neutral, and +2) or a proton at each O, or a hydride beside each metal atom, relaxed, undid that and relaxed again, and kept any form that was over 0.04 eV lower with no O–O or metal–metal bond. A wider search can still find lower ones. A sputtered or ALD film isn't made so, and its structure may differ.", "known_errors": "At three sites in r²SCAN with a whole hole, a 3×3×3 mesh in place of the four k-points changed the cross-section by 1% on average, and moved the edge and peaks by at most 0.1 eV, though a faint peak can come or go. No larger cell was tried, and no second code has repeated a spectrum.", "lab_check": "Six measured peaks of crystalline β-Ga₂O₃, In₂O₃ and Mg(OH)₂ were compared with our nearest ones. On the scale that we had fixed beforehand, from the highest peaks of ZnO and MgO, r²SCAN's with a whole hole were 1.0 eV off on average, or 30% of the peaks' spacing, which misses our bar of 15%. That matched different peaks of MgO, so after seeing the spectra we set the scale here on ZnO alone. On it the miss is 0.5 eV (15%) with a whole hole in either functional, which is no fresh test. Half a hole does as well on the oxides, but gives no separate first peak in the hydroxide. The heights weren't checked, and we found no measured spectrum of a film like these or of a defect.", "series": "O K edges: oxygen vacancies in amorphous Ga₂O₃", "cell": {"name": "cell 8, site 129", "atoms_with_no_defect": "Ga72 O108", "side_Å": 12.96, "film's_density_g/cm³": 5.26}, "charge": "0", "metals_about_the_vacant_site_in_the_perfect_film": "Ga3", "atoms_within_4_Å_of_the_defect_or_described_below,_by_their_numbers_in_this_cell,_xyz_in_Å": "the vacant site: 0.00 0.00 0.00; Ga 38: 1.03 1.06 -0.65; Ga 16: 0.10 -1.39 -1.20; Ga 32: 0.07 -1.10 1.73; O 79: 0.82 -2.18 0.40; O 104: -0.64 0.56 2.37; O 99: -1.76 -1.13 -1.71; O 151: -1.45 2.43 0.36; O 140: 1.46 -0.92 -2.41; O 73: 0.50 1.68 -2.44; O 128: 2.85 0.71 -0.84; Ga 69: -2.18 1.36 1.72; O 112: 1.35 2.77 0.30; O 160: -3.10 0.26 0.61; Ga 43: -3.02 0.11 -1.26; O 134: 1.41 -0.88 2.95; O 126: -1.24 -2.34 2.19; Ga 0: -0.13 3.41 1.17; Ga 3: 0.87 1.16 3.40; O 101: -0.28 -3.15 -2.00; Ga 51: 3.30 -0.81 -1.96; Ga 50: 2.40 -3.15 0.37; Ga 46: 1.22 0.39 -3.78", "O": "atom 79", "is": "the most changed O within 4 Å", "neighbours_(and_how_many_O_each_metal_has)": "Ga at 1.86 Å (4 O), Ga at 1.87 Å (4 O), Ga at 1.92 Å (4 O)", "from_the_defect_Å": 2.36, "in_the_perfect_film": "Ga at 1.82 Å (4 O), Ga at 1.93 Å (5 O), Ga at 1.95 Å (5 O)", "moved_from_there_Å": 0.2, "initial-state_shift_in_r²SCAN_eV": 0.28, "of_which_the_change_from_the_perfect_film_eV": 0.55, "absorption_in_the_perfect_film": {"cross-section_in_Mb_at_every_0.5_eV_from_528_eV": {"r²SCAN, whole hole": "0.00 0.00 0.00 0.00 0.00 0.00 0.00 0.02 0.08 0.23 0.48 0.73 0.85 0.87 0.95 1.13 1.06 0.90 0.77 0.65 0.60 0.66 0.71 0.75 0.70 0.63 0.58 0.49 0.48 0.53 0.52 0.48 0.49 0.47 0.38 0.35 0.37 0.38 0.37 0.36 0.34", "r²SCAN, half a hole": "0.00 0.00 0.00 0.00 0.00 0.00 0.01 0.04 0.10 0.22 0.37 0.53 0.63 0.68 0.85 1.08 1.17 1.11 0.96 0.80 0.75 0.78 0.90 0.94 0.88 0.82 0.69 0.58 0.64 0.70 0.65 0.66 0.68 0.56 0.47 0.44 0.45 0.43 0.42 0.41 0.40", "LAK, whole hole": "0.00 0.00 0.00 0.00 0.00 0.00 0.01 0.03 0.10 0.27 0.51 0.71 0.80 0.86 0.98 1.13 1.02 0.83 0.71 0.62 0.60 0.64 0.68 0.71 0.65 0.59 0.56 0.47 0.46 0.52 0.52 0.48 0.48 0.45 0.36 0.34 0.36 0.37 0.36 0.34 0.33"}, "peaks_in_eV_(and_Mb)": {"r²SCAN, whole hole": "535.6 (1.14), 539.5 (0.75), 542.6 (0.54)", "r²SCAN, half a hole": "536.0 (1.17), 539.4 (0.94), 542.4 (0.70), 543.8 (0.69)", "LAK, whole hole": "535.5 (1.13), 539.4 (0.71), 542.7 (0.53), 546.3 (0.37)"}, "edge_eV": {"r²SCAN, whole hole": 532.55, "r²SCAN, half a hole": 532.62, "LAK, whole hole": 532.46}, "mean_energy_eV": {"r²SCAN, whole hole": 539.03, "r²SCAN, half a hole": 539.51, "LAK, whole hole": 538.98}}, "absorption_with_the_defect": {"cross-section_in_Mb_at_every_0.5_eV_from_528_eV": {"r²SCAN, whole hole": "0.00 0.00 0.00 0.00 0.00 0.00 0.00 0.01 0.11 0.42 0.91 1.03 0.77 0.63 0.64 0.70 0.70 0.83 1.01 0.91 0.72 0.67 0.64 0.66 0.71 0.63 0.54 0.49 0.46 0.51 0.53 0.48 0.47 0.49 0.43 0.37 0.36 0.36 0.35 0.34 0.32", "r²SCAN, half a hole": "0.00 0.00 0.00 0.00 0.00 0.00 0.01 0.05 0.18 0.44 0.72 0.84 0.77 0.71 0.74 0.74 0.70 0.86 1.05 1.00 0.86 0.83 0.85 0.90 0.85 0.77 0.69 0.60 0.60 0.65 0.62 0.60 0.65 0.60 0.51 0.46 0.44 0.42 0.40 0.38 0.36", "LAK, whole hole": "0.00 0.00 0.00 0.00 0.00 0.00 0.00 0.03 0.16 0.52 0.95 0.93 0.69 0.63 0.65 0.69 0.67 0.80 0.96 0.86 0.71 0.64 0.61 0.65 0.68 0.58 0.50 0.46 0.43 0.49 0.51 0.48 0.47 0.47 0.40 0.36 0.36 0.35 0.33 0.32 0.30"}, "peaks_in_eV_(and_Mb)": {"r²SCAN, whole hole": "533.3 (1.06), 537.1 (1.01), 539.9 (0.71), 542.8 (0.53)", "r²SCAN, half a hole": "533.5 (0.84), 535.2 (0.75), 537.1 (1.07), 539.5 (0.90), 542.6 (0.66), 544.1 (0.65)", "LAK, whole hole": "533.2 (1.00), 537.0 (0.96), 539.9 (0.69), 542.9 (0.51)"}, "edge_eV": {"r²SCAN, whole hole": 532.28, "r²SCAN, half a hole": 532.16, "LAK, whole hole": 532.17}, "mean_energy_eV": {"r²SCAN, whole hole": 538.96, "r²SCAN, half a hole": 539.3, "LAK, whole hole": 538.89}}, "change_from_the_perfect_film_eV": {"edge": {"r²SCAN, whole hole": -0.27, "r²SCAN, half a hole": -0.46, "LAK, whole hole": -0.29}, "mean energy": {"r²SCAN, whole hole": -0.07, "r²SCAN, half a hole": -0.21, "LAK, whole hole": -0.09}}, "run_times": ["r²SCAN ground state, with core levels and field gradients, in VASP, 2 runs (179 to 180 atoms): 576 to 736 s each on 16 vCPUs (AMD EPYC).", "r²SCAN single point with a core hole, and its absorption at that density, in VASP, 2 runs (179 to 180 atoms): 1,468 to 1,962 s each on 16 vCPUs (Intel Xeon).", "r²SCAN single point with half a core hole, and its absorption at that density, in VASP, 2 runs (179 to 180 atoms): 1,463 to 2,481 s each on 16 vCPUs (AMD EPYC, Intel Xeon).", "LAK single point with a core hole, and its absorption at that density, in VASP, 2 runs (179 to 180 atoms): 2,346 to 2,360 s each on 16 vCPUs (AMD EPYC).", "LAK ground state, with core levels and field gradients, in VASP, 2 runs (179 to 180 atoms): 647 to 691 s each on 16 vCPUs (Intel Xeon)."]}